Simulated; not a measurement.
{"formula": "Li5La5Si4N12", "space_group": "P-4b2", "property": "surface energy and band edges", "of": {"face": "(1 1 0)", "termination": "half a plane of La4N4, with N at 0.55 Å beneath it as cut"}, "method": {"name": "r²SCAN on a slab, with HSE06 for the band edges that are marked so", "program": "dft", "known_error": "In our tests on ten faces, ionisation energies were on average 0.4 eV off in HSE06 and 0.8 in r²SCAN, and up to 1.1 and 1.7 too low (MgO), and seven faces' affinities 0.3 and 0.4 eV off on average, and up to 0.9 and 1.2; the surface energy is untested."}, "notes": ["The band edges are the crystal's own, and leave out the face's states in the gap.", "The cut leaves half of one plane on each side, and a face that ends in a whole plane can have very different values.", "The cut breaks 13.8 La–N (2.51 to 2.61 Å) and 9.2 Li–N (2.17 to 2.24 Å) bonds per nm², for the two new faces together.", "The slab is bare and stoichiometric. A learned potential (PET-OMat) chose its cut and starting positions, from which r²SCAN relaxed it, with its middle held. A reconstruction may have been missed.", "The remaining notes are on the crystal's structure and ground state.", "The gap in r²SCAN is typically 20 to 30% too narrow, by our tests."], "caution": "Some of these results are doubtful; see the notes after them.", "values": {"surface_energy_J_per_m2": 1.29, "ionisation_energy_eV": 3.47, "electron_affinity_eV": 0.59, "ionisation_energy_hse06_eV": 3.9, "electron_affinity_hse06_eV": 0.36, "gap_at_face_eV": 2.16, "filled_surface_states_above_valence_top_eV": 0.17, "empty_surface_states_below_conduction_bottom_eV": 0.54, "tensile_surface_stress_averaged_over_directions_N_per_m": 1.5, "outer_atoms_move_out_from_slab_middle_A": {"La": -0.09, "N": -0.17}}, "structure": {"cell": {"a": 11.043, "c": 5.586}, "sites": [["Li", "2c", 0, 0.5, 0], ["Li", "8i", 0.1153, 0.293, 0.1443], ["La", "2d", 0, 0.5, 0.5], ["La", "8i", 0.1178, 0.8773, 0.2672], ["Si", "8i", 0.1105, 0.7323, 0.7628], ["N", "4g", 0.2128, 0.7128, 0], ["N", "4h", 0.1722, 0.6722, 0.5], ["N", "8i", 0.0301, 0.3325, 0.8051], ["N", "8i", 0.1062, 0.8909, 0.734]], "relaxed_in": "r²SCAN", "starting_structure": "a calculated one from the Materials Project", "slab": {"atoms": 156, "thickness_A": 23.4, "surface_cell": {"a": 5.59, "b": 15.62, "gamma": 90.0}}}, "ground_state": {"method": "r²SCAN", "program": "dft", "energy_above_hull_meV_per_atom": 0, "magnetic_order": "none"}, "notes_on_the_results": {"notes": ["The lowest of the face's empty states lies only 1.13 eV under the vacuum level, and so may reach well outside the face."]}, "run_times": {"this_property": ["The learned potential PET-OMat, first guess at the structure, which DFT may not use (52 atoms): 10 s on 4 vCPUs (AMD EPYC).", "The learned potential PET-OMat, screening and relaxations of candidate slabs, 4 runs: from 2.5 min (at most 128 atoms, 1 face) to 9.6 min (at most 200 atoms, 6 faces) on 16 vCPUs (Intel Xeon), summing to 18 min.", "r²SCAN relaxation in a fixed cell, 6 runs (cell with vacuum): from 36 s (52 atoms, 6 k-points, 10 steps) to 12 min (260 atoms, 4 k-points, 9 steps) on 16 vCPUs (Intel Xeon), summing to 24 min.", "r²SCAN single point, 13 runs: from 15 s (52 atoms, 32 k-points) to 6.5 min (260 atoms, 4 k-points, cell with vacuum) on 16 vCPUs, summing to 24 min.", "r²SCAN single point, 2 runs (52 atoms): 69 s (24 k-points) and 84 s (20 k-points) on 4 vCPUs (Intel Xeon).", "r²SCAN single point, 2 runs (260 atoms, 25 k-points, cell with vacuum): 14 to 16 min each on 32 vCPUs (Intel Xeon).", "r²SCAN single point with band energies, 3 runs (cell with vacuum): from 67 s (104 atoms, 8 k-points, bands at 22 k-points) to 5.0 min (260 atoms, 4 k-points, bands at 14 k-points) on 16 vCPUs, summing to 11 min.", "r²SCAN single point with band energies (52 atoms, 12 k-points, bands at 1 k-point): 45 s on 4 vCPUs (Intel Xeon).", "HSE06 single point with band energies (52 atoms, 12 k-points, bands at 2 k-points): 72 s on 32 vCPUs (Intel Xeon).", "HSE06 single point, 3 runs (cell with vacuum): from 2.0 min (156 atoms, 2 k-points) to 5.1 min (104 atoms, 3 k-points) on 16 vCPUs, summing to 9.4 min.", "Together these used 40 vCPU-hours.", "These runs were for 4 cuts of its faces together."]}}